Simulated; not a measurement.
{"property": "binding energies and charge levels of a defect pair", "host": "bixbyite Y₂O₃", "formula": "Y2O3", "space_group": "Ia-3", "defect": "Zr on a site of Y next to Zr on a site of Y", "symbol": "Zr_Y–Zr_Y", "method": "The defects' values and the gaps are calculated by DFT, and not measured. The main ones are the hybrid HSE06's, with PBE0's and r²SCAN's beside them where those were obtained. The program is the DFT code, a plane-wave PAW code, at 420 eV, with one mean-value k-point in each supercell. In every functional the cell is held at r²SCAN's lattice, and the host's sites and the distances between them are r²SCAN's. At each charge r²SCAN relaxed many starts in the small cell (sites, bonds made or broken, spins and random moves), and the best of those in the main cell. HSE06 then relaxed the best few at the charges that might be stable, with further starts where a carrier might settle on one atom. PBE0, whose gap is wider, relaxed HSE06's lowest states again. Charged cells have Kumagai and Oba's correction (Phys. Rev. B 89, 195205), by our own code, with the static permittivity. Band edges are the perfect crystal's in the same functional, a hybrid's from a coarse mesh plus r²SCAN's change to a fine one, and they aren't shifted to the measured gap. As a check of the size, r²SCAN's lowest structures were relaxed again in the large cell. There is no spin–orbit coupling, dispersion term or vibrational energy. Each run's spin is collinear and fixed. Open shells with no net spin were tried only on dangling bonds in a covalent crystal, or where some moments had turned over by themselves. Holes on separate anions were mostly tried only with parallel spins, so their net spin is undecided.", "known_error": "Against 60 measured levels of pairs, most of them in Si and none a deep one in an oxide, this method's HSE06 missed by 0.09 eV on average and by at most 0.42, so close levels or spins may be in the wrong order, and 14 of the 60 came out metastable or at or beyond a band's edge. Against 18 measured binding energies HSE06 missed by 0.21 eV on average and by at most 0.74, nearly always binding too strongly. Other functionals' values weren't checked against measurements. Levels in wide-gap oxides and nitrides are probably less sure, since they move with the share of exact exchange. The large cell moved about 95% of r²SCAN's levels and bindings by 0.09 eV or less, though it tends to move a layered host's further. Searching 61 defects again, with three times the random moves, found a lower state in HSE06 for 5 of them, by 0.2 to 0.5 eV, and at 7 of 183 stable charges.", "definitions": "The two parts are nearest neighbours of their kinds of site, and an interstitial lies beside its partner or on an atom beside it. A binding energy is the separate parts' energy less the pair's, so it's positive where they attract. At a fixed charge the parts share it in the cheapest way that their counted states allow, which may leave a hole (h⁺) or an electron (e⁻) to the crystal. At a given Fermi level each has its own stable charge, and electrons come and go at that level. A neutral defect is the lowest of its neutral state and its charged ones with their carriers given to the crystal, at the band's edge or self-trapped. Each charge has the lowest sites, shape and spin that were found for it, so a level may join states on unlike sites. Levels are thermodynamic. Stable charges, structures and unlabelled values are HSE06's. A level at or just beyond an edge is of a localised state, and may lie inside the real gap, above all where HSE06's is too narrow. Another functional's values are for the same charges, from its own valence band, and may lie outside its own gap. They're left out where no such state was obtained in it, or its lowest isn't counted. A state isn't counted if a carrier has over 30% of its weight spread on the far half of the atoms, so shallow, hydrogen-like levels are missing, and such a donor or acceptor shows as charged across the gap. Nor is one in which the host breaks down at an extreme charge, by joining its anions with more holes than the parts bring or by further atoms leaving their sites, though most that have a milder charge's shape do count, as do most pairs with v_O at +2. Such states weren't searched in full. A state's energy is its cell's less the perfect cell's, with its electrons exchanged at the valence band's top and no reservoir for its atoms. Its nearest atoms are in Å from its middle. An atom's moment is the spin in its share of the cell, which can be a neighbour's dangling bond's. A small v is a vacancy.", "notes_with_values_in_HSE06_unless_they_name_another_method": ["Some of these results are doubtful; see the notes after them."], "band_gap_eV": {"HSE06": 5.66, "PBE0": 6.38, "r2SCAN": 4.68}, "binding_energies": {"at_fixed_charge": [{"reaction": "Zr_Y(+1) + Zr_Y(+1) → Zr_Y–Zr_Y(+2)", "binding_eV": {"HSE06": -0.31, "PBE0": -0.31, "r2SCAN": -0.3, "r2SCAN_in_the_large_cell": -0.28}}, {"reaction": "Zr_Y(0) + Zr_Y(0) → Zr_Y–Zr_Y(0)", "binding_eV": {"HSE06": 0.28, "PBE0": 0.29, "r2SCAN": 0.21, "r2SCAN_in_the_large_cell": 0.22}}, {"reaction": "Zr_Y(-1) + Zr_Y(0) → Zr_Y–Zr_Y(-1)", "binding_eV": {"HSE06": 0.18, "PBE0": 0.18, "r2SCAN": 0.18, "r2SCAN_in_the_large_cell": 0.16}}, {"reaction": "Zr_Y(-1) + Zr_Y(-1) → Zr_Y–Zr_Y(-2)", "binding_eV": {"HSE06": -0.08, "PBE0": -0.08, "r2SCAN": -0.03, "r2SCAN_in_the_large_cell": -0.03}}], "by_fermi_level_in_HSE06": [{"fermi_level": "the host's own trapped hole's", "reaction": "Zr_Y(+1) + Zr_Y(+1) → Zr_Y–Zr_Y(+2)", "binding_eV": {"HSE06": -0.31}}, {"fermi_level": "mid-gap", "reaction": "Zr_Y(+1) + Zr_Y(+1) → Zr_Y–Zr_Y(+2)", "binding_eV": {"HSE06": -0.31}}, {"fermi_level": "the conduction band's bottom", "reaction": "Zr_Y(-1) + Zr_Y(-1) → Zr_Y–Zr_Y(-2)", "binding_eV": {"HSE06": -0.08}}], "between_neutral_defects_in_HSE06": {"binding_eV": {"HSE06": 0.28}, "with_their_carriers_in_the_crystal": []}, "further_apart_in_r2SCAN": {"charge": 2, "about": "Some pairings beyond nearest neighbours, on the nearest pair's kinds of site, each relaxed once at its spin, with no search. A negative energy means that it's bound more strongly.", "pairings": [{"sites_apart_Å": 5.31, "energy_above_the_nearest_pair_eV": {"r2SCAN": -0.09}}, {"sites_apart_Å": 5.35, "energy_above_the_nearest_pair_eV": {"r2SCAN": -0.11}}]}}, "stable_charges_in_HSE06": [2, 0, -1, -2], "charge_transition_levels": [{"transition": "(+2/0)", "above_valence_band_eV": {"HSE06": 4.83, "PBE0": 5.22, "r2SCAN": 4.07, "r2SCAN_in_the_large_cell": 4.06}, "below_conduction_band_in_HSE06_eV": 0.83}, {"transition": "(0/-1)", "above_valence_band_eV": {"HSE06": 5.42, "PBE0": 5.82, "r2SCAN": 4.63, "r2SCAN_in_the_large_cell": 4.64}, "below_conduction_band_in_HSE06_eV": 0.24}, {"transition": "(-1/-2)", "above_valence_band_eV": {"HSE06": 5.57, "PBE0": 5.97, "r2SCAN": 4.82, "r2SCAN_in_the_large_cell": 4.78}, "below_conduction_band_in_HSE06_eV": 0.08}], "levels_of_metastable_charges_between": [{"transition": "(+2/+1)", "above_valence_band_eV": {"HSE06": 4.87, "r2SCAN": 4.09}, "below_conduction_band_in_HSE06_eV": 0.79}, {"transition": "(+1/0)", "above_valence_band_eV": {"HSE06": 4.79, "r2SCAN": 4.04}, "below_conduction_band_in_HSE06_eV": 0.87}], "parts_alone": {"Zr_Y": {"stable_charges_in_HSE06": [1, 0, -1], "charge_transition_levels": [{"transition": "(+1/0)", "above_valence_band_eV": {"HSE06": 5.12, "PBE0": 5.52, "r2SCAN": 4.32, "r2SCAN_in_the_large_cell": 4.31}, "below_conduction_band_in_HSE06_eV": 0.54}, {"transition": "(0/-1)", "above_valence_band_eV": {"HSE06": 5.32, "PBE0": 5.71, "r2SCAN": 4.61, "r2SCAN_in_the_large_cell": 4.58}, "below_conduction_band_in_HSE06_eV": 0.34}]}}, "states": [{"method": "HSE06", "charge": 2, "stable_for_fermi_levels_eV": [0.0, 4.83], "net_spin_μB": 0, "structure": "One Zr lies on a 6-fold site of Y, with 6 O at 2.09 to 2.20 Å. One Zr lies on a 6-fold site of Y, with 6 O at 2.09 to 2.19 Å. Those two atoms are 4.03 Å apart.", "energy_eV": {"HSE06": -676.157}, "of_which_Kumagai_Oba_correction_eV": 0.457, "nearest_atoms": ["Zr -1.51 -1.32 0.19", "Zr 1.51 1.32 -0.19", "O -2.20 -0.02 1.68", "O 2.82 2.81 -0.87", "O 0.04 -2.28 1.23", "O -2.17 -2.62 -1.32", "O 2.47 0.26 1.35", "O 0.56 2.40 1.35", "O -2.69 -2.72 1.37", "O 0.12 2.50 -1.39", "O 2.87 0.12 -1.39", "O 0.12 -0.24 -0.81", "O -2.67 0.07 -1.03"], "next_state_found": {"method": "HSE06", "higher_by_eV": {"HSE06": 0.09}, "net_spin_μB": 0, "structure": "One Zr lies on a 6-fold site of Y, with 6 O at 2.07 to 2.26 Å. One Zr lies on a 6-fold site of Y, with 6 O at 2.09 to 2.24 Å. Those two atoms are 3.49 Å apart."}}, {"method": "HSE06", "charge": 1, "stable_for_fermi_levels_eV": null, "net_spin_μB": 1, "structure": "One Zr lies on a 6-fold site of Y, with 6 O at 2.07 to 2.23 Å. One Zr lies on a 6-fold site of Y, with 6 O at 2.08 to 2.71 Å. Those two atoms are 4.30 Å apart. Its largest moments, in μB, are 0.41 on Zr.", "energy_eV": {"HSE06": -671.285}, "of_which_Kumagai_Oba_correction_eV": 0.127}, {"method": "HSE06", "charge": 0, "stable_for_fermi_levels_eV": [4.83, 5.42], "net_spin_μB": 0, "structure": "One Zr lies 0.41 Å from a 6-fold site of Y, with 6 O at 2.10 to 2.79 Å. One Zr lies on a 6-fold site of Y, with 6 O at 2.10 to 2.46 Å. Those two atoms are 3.43 Å apart.", "energy_eV": {"HSE06": -666.5}, "of_which_Kumagai_Oba_correction_eV": 0, "nearest_atoms": ["Zr 1.30 1.10 -0.18", "Zr -1.30 -1.10 0.18", "O 2.63 0.27 1.22", "O -2.29 0.03 1.64", "O 0.70 2.55 1.22", "O 0.14 -2.36 1.08", "O 0.17 -0.40 -1.21", "O 0.19 2.44 -1.49", "O -2.56 0.13 -1.14", "O -2.59 -2.66 1.25", "O 2.91 0.13 -1.51", "O -2.13 -2.64 -1.56", "O 3.04 3.05 -1.17"], "next_state_found": {"method": "HSE06", "higher_by_eV": {"HSE06": 0.07}, "net_spin_μB": 0, "structure": "One Zr lies 0.46 Å from a 6-fold site of Y, with 5 O at 2.08 to 2.37 Å. One Zr lies on a 6-fold site of Y, with 6 O at 2.02 to 2.23 Å. Those two atoms are 4.49 Å apart."}}, {"method": "HSE06", "charge": -1, "stable_for_fermi_levels_eV": [5.42, 5.57], "net_spin_μB": 1, "structure": "One Zr lies 0.41 Å from a 6-fold site of Y, with 6 O at 2.10 to 2.81 Å. One Zr lies on a 6-fold site of Y, with 6 O at 2.16 to 2.26 Å. Those two atoms are 3.49 Å apart. Its largest moments, in μB, are 0.45 on Zr.", "energy_eV": {"HSE06": -661.08}, "of_which_Kumagai_Oba_correction_eV": 0.096, "nearest_atoms": ["Zr 1.30 0.20 -1.15", "Zr -1.30 -0.20 1.15", "O 2.68 -1.15 -0.32", "O 2.68 0.80 -2.62", "O 0.13 1.22 0.33", "O -0.06 -1.40 -0.14", "O -2.62 -1.44 2.33", "O -2.55 0.96 -0.18", "O -0.02 1.33 -2.51", "O 0.12 -1.10 2.65", "O -2.19 1.30 2.58", "O 0.25 -1.55 -3.10"], "next_state_found": {"method": "HSE06", "higher_by_eV": {"HSE06": 0.04}, "net_spin_μB": 1, "structure": "One Zr lies 0.52 Å from a 6-fold site of Y, with 5 O at 2.07 to 2.40 Å. One Zr lies 0.43 Å from a 6-fold site of Y, with 6 O at 2.08 to 2.76 Å. Those two atoms are 3.21 Å apart. Its largest moments, in μB, are 0.29 on Zr and 0.21 on Zr."}}, {"method": "HSE06", "charge": -2, "stable_for_fermi_levels_eV": [5.57, 5.66], "net_spin_μB": 0, "structure": "One Zr lies 0.40 Å from a 6-fold site of Y, with 6 O at 2.12 to 2.77 Å. One Zr lies 0.31 Å from a 6-fold site of Y, with 6 O at 2.14 to 2.35 Å. Those two atoms are 3.49 Å apart.", "energy_eV": {"HSE06": -655.505}, "of_which_Kumagai_Oba_correction_eV": 0.402, "nearest_atoms": ["Zr 1.32 0.23 -1.12", "Zr -1.32 -0.23 1.12", "O 2.73 -1.12 -0.29", "O 2.72 0.83 -2.59", "O 0.17 1.25 0.33", "O 0.03 -1.36 -0.10", "O -2.51 1.05 -0.14", "O -2.58 -1.40 2.41", "O 0.01 1.37 -2.49", "O 0.17 -1.10 2.69", "O -2.18 1.35 2.63", "O 0.29 -1.49 -3.03"], "next_state_found": {"method": "HSE06", "higher_by_eV": {"HSE06": 0.12}, "net_spin_μB": 0, "structure": "One Zr lies 0.56 Å from a 6-fold site of Y, with 5 O at 2.05 to 2.47 Å. One Zr lies 0.52 Å from a 6-fold site of Y, with 5 O at 2.06 to 2.50 Å. Those two atoms are 3.10 Å apart."}}, {"method": "HSE06", "charge": -3, "stable_for_fermi_levels_eV": null, "net_spin_μB": 1, "structure": "One Zr lies 0.31 Å from a 6-fold site of Y, with 6 O at 2.15 to 2.37 Å. One Zr lies 0.40 Å from a 6-fold site of Y, with 6 O at 2.11 to 2.78 Å. Those two atoms are 3.48 Å apart. No atom near it has a moment of 0.1 μB.", "energy_eV": {"HSE06": -649.816}, "of_which_Kumagai_Oba_correction_eV": 0.858}, {"method": "HSE06", "charge": -4, "stable_for_fermi_levels_eV": null, "net_spin_μB": 0, "structure": "One Zr lies 0.30 Å from a 6-fold site of Y, with 6 O at 2.14 to 2.37 Å. One Zr lies 0.40 Å from a 6-fold site of Y, with 6 O at 2.12 to 2.77 Å. Those two atoms are 3.48 Å apart.", "energy_eV": {"HSE06": -643.709}, "of_which_Kumagai_Oba_correction_eV": 1.493}], "search": {"charges_tried": [-4, -3, -2, -1, 0, 1, 2], "r2SCAN_relaxations_in_the_small_cell": 339, "r2SCAN_relaxations_in_the_main_cell": 42, "HSE06_relaxations": 23}, "host_crystal": {"lattice": "relaxed in r²SCAN", "primitive_cell_Å": ["5.3046 5.3046 5.3046", "5.3046 -5.3046 -5.3046", "-5.3046 5.3046 -5.3046"], "atoms_Å": ["Y 0.0000 0.0000 0.0000", "Y 0.0000 5.3046 0.0000", "Y 0.0000 0.0000 -5.3046", "Y 5.3046 0.0000 0.0000", "Y -2.3069 5.3046 -2.6523", "Y 7.6115 0.0000 -2.6523", "Y 2.3069 0.0000 -2.6523", "Y 2.9977 5.3046 -2.6523", "Y 2.6523 2.9977 0.0000", "Y 2.6523 2.3069 -5.3046", "Y 7.9569 2.3069 0.0000", "Y -2.6523 2.9977 -5.3046", "Y 0.0000 2.6523 -7.6115", "Y 5.3046 2.6523 2.3069", "Y 5.3046 2.6523 -2.9977", "Y 0.0000 2.6523 -2.3069", "O 1.0434 1.4936 -3.9266", "O 4.2612 3.8110 -1.3780", "O -1.0434 3.8110 -3.9266", "O 6.3480 1.4936 -1.3780", "O 1.0434 9.1156 -1.3780", "O 4.2612 -3.8110 -3.9266", "O -1.0434 6.7981 -1.3780", "O 6.3480 -1.4936 -3.9266", "O 1.3780 6.3480 -3.8110", "O 3.9266 -1.0434 -1.4936", "O 1.3780 4.2612 -1.4936", "O 3.9266 1.0434 -3.8110", "O 3.9266 6.3480 3.8110", "O 1.3780 -1.0434 -9.1156", "O 3.9266 4.2612 1.4936", "O 1.3780 1.0434 -6.7981", "O 1.4936 6.6826 1.0434", "O 3.8110 -1.3780 -6.3480", "O 3.8110 6.6826 -1.0434", "O 1.4936 -1.3780 -4.2612", "O 3.8110 3.9266 -4.2612", "O 1.4936 1.3780 -1.0434", "O 1.4936 3.9266 -6.3480", "O 3.8110 1.3780 1.0434"], "static_permittivity_in_r2SCAN_xx_yy_zz": [12.8, 12.8, 12.8], "supercells": {"small": {"atoms": 80, "nearest_image_Å": 10.6}, "main": {"atoms": 160, "nearest_image_Å": 15, "matrix": [[-1, 1, 0], [0, -1, 1], [1, 2, 1]], "k_point": [-0.02, -0.23, -0.25]}, "large": {"atoms": 320, "nearest_image_Å": 18.4}}}, "notes_on_the_results": {"notes_with_values_in_HSE06_unless_they_name_another_method": ["As the cell gives it, Zr_Y would also take the charge -2 within 0.3 eV of the conduction band. That isn't counted, as those electrons may be the host's own, and so may those of any level as near to that band.", "In HSE06 the host traps a hole by itself, 0.13 eV from the band's edge, so a further one that a defect holds no more than 0.05 eV deeper isn't counted."]}, "run_times": ["search of many r²SCAN relaxations, four at a time, in the small cell, 9 runs (80 atoms): 989 to 1,732 s each on 16 vCPUs (AMD EPYC, Intel Xeon).", "r²SCAN relaxation, in the main cell, 47 runs: 56 to 440 s each on 8 vCPUs (AMD EPYC, Intel Xeon).", "HSE06 band edges, in the primitive cell (40 atoms): 18 s on 32 vCPUs (AMD EPYC).", "r²SCAN band edges, in the primitive cell, 2 runs (40 atoms): 7 to 10 s each on 32 vCPUs (AMD EPYC).", "HSE06 relaxation, in the main cell, 24 runs: 6 to 26 s each on one H100.", "r²SCAN relaxation, in the large cell, 6 runs: 5 to 15 s each on one H100.", "PBE0 relaxation, in the main cell, 6 runs: 6 to 13 s each on one H100.", "PBE0 band edges, in the primitive cell (40 atoms): 13 s on 32 vCPUs (AMD EPYC)."]}